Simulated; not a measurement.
{"formula": "KPb2Cl5", "space_group": "P2_1/c", "property": "an insulator's band gap by Slater's half-occupation idea, a semilocal stand-in for GW", "method": {"name": "the DFT-1/2 method, starting from the crystal as relaxed in r²SCAN+rVV10", "program": "VASP 6.6.1; Quantum ESPRESSO 7.5 for the free atoms' tabulated potentials", "run_in": "PBEsol-1/2", "in_general": "Ferreira, Marques and Teles's method (2008) adds to PBEsol the change in an atom's potential on losing half an electron, cut off to give the widest gap. It is self-consistent, without spin–orbit coupling. Against Tran and Blaha's measured gaps (2017), ours average 0.3 eV too wide for 32 semiconductors (at worst 1.0), and too narrow for five wide-gap oxides (0.5), seven wide-gap halides (1.0), and copper(I) oxide and halides (0.9). Quantum ESPRESSO's atomic code gives that change in the potential, and VASP the levels. Our own scripts trim the change, add it to the PAW data, choose the shells and radii, and find the band edges.", "caveats": ["Its base functional and its rule for d shells were kept here partly because the alternatives overshot measured gaps further, and this crystal may have been among those compared."]}, "structure": {"cell": {"a": 8.81, "b": 7.871, "c": 12.409, "beta": 89.98}, "sites": [["K", "4e", 0.0088, 0.0513, 0.3302], ["Pb", "4e", 0.2449, 0.5689, 0.4931], ["Pb", "4e", 0.5065, 0.0124, 0.3248], ["Cl", "4e", 0.0422, 0.1786, 0.0843], ["Cl", "4e", 0.2638, 0.6891, 0.7222], ["Cl", "4e", 0.2702, 0.156, 0.8113], ["Cl", "4e", 0.2747, 0.5386, 0.9988], ["Cl", "4e", 0.4571, 0.1671, 0.0978]], "relaxed_in": "r²SCAN+rVV10", "starting_structure": "a measured one from the Crystallography Open Database"}, "values": {"band_gap_in_PBEsol-1/2_in_eV": 5.23, "excess_of_the_least_direct_gap_over_the_band_gap_in_PBEsol-1/2_in_eV": 0.09}, "notes_on_the_results": {"notes": ["Band gap in PBEsol-1/2, by VASP, on the structure that r²SCAN+rVV10 gave: 5.23 eV, indirect, from Γ to a point near k = (0.09, 0.37, 0.27). The least direct gap is 5.32 eV, at a point near k = (0.14, 0.28, 0.16). Here k is in the reciprocal axes of the conventional cell.", "In plain PBEsol, the valence top's projection on the atoms' orbitals is 75% Cl p and 24% Pb s. Pb 6s held at least a quarter of the top at a later stage, once another shell had been corrected. Half an electron was taken from each of Cl 3p and Pb 6s.", "The radii were scanned on a coarser k-mesh, where plain PBEsol gives a gap of 3.51 eV. Each shell was scanned with the other kept shells corrected. With Cl 3p's potential cut off at 1.54, 1.80 and 2.11 Å, the gap is 5.08, 5.24 and 5.04 eV, against 3.66 without it, so 1.78 Å was taken, at the peak of a curve through those. With Pb 6s's potential cut off at 0.94, 1.09 and 1.28 Å, the gap is 5.20, 5.24 and 5.19 eV, against 5.02 without it, so 1.09 Å was taken.", "With the correction, the projection is 68% Cl p and 32% Pb s at the valence top, and 70% Pb p, 11% Cl p and 11% Cl s at the conduction bottom. Spin–orbit coupling, which is left out, would lower a bottom of Pb p and narrow the gap.", "Band gap in r²SCAN+rVV10 itself, by our DFT code in the ground state: 4.03 eV, indirect, from Γ to a point near k = (0.06, 0.39, 0.33)."]}, "run_times": {"this_calculation": ["VASP, PBEsol-1/2 ground state and band-edge search, with the coarser runs that choose the correction (32 atoms, 18 k-points): 63 min on 16 vCPUs (Intel Xeon)."]}}